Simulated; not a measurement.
{"material": "amorphous Ga₀.₈Al₀.₂O₁.₅ on 4H-SiC", "family": "amorphous insulators on GaN and silicon carbide", "design": {"channel": "4H-SiC", "host": "Ga", "guest": "Al", "share": 0.2, "nitrogen": 0}, "what": "one cell of amorphous Ga₀.₈Al₀.₂O₁.₅", "formula": "Al10Ga40O75", "method": "Quenched from the melt with the learned potential PET-MAD, which also gave the vibrations, and relaxed with its cell in r²SCAN (our DFT code). The gap with vibrations is from one snapshot, so its difference from the gap at rest is noisy. A gap is at Γ. It passes over one filled level for every 20 anions, and up to as many empty ones that are spread over fewer than ten atoms. The optical permittivity is from r²SCAN in VASP.", "check_against_measurements": {"summary": "Barriers for holes were compared with 18 photoemission values from three groups, mostly of simple oxides on GaN. A change of insulator within one group's values was 0.63 eV off, against 1.03 eV for predicting no change, but among the metal oxides alone it was hardly better than predicting no change. Barriers for electrons failed the same check (1.6 eV off, no better than no change), and oxynitrides, the interface's own dipole and the other properties are unchecked.", "properties": {"barrier for holes": {"bar": "missed, with an error in a change of 0.63 eV, where 0.5 was allowed and predicting no change gives 1.03", "least_change_taken_as_resolved": "0.65 eV"}}, "failed": {"barrier for electrons": "an error in a change of 1.63 eV, against a bar of 0.50 and 1.60 for predicting no change"}}, "known_limit": "Against 12 measured cases on GaN and SiC, ten of this method's conduction edges were within about 0.8 eV, as often high as low. MgO's was about 3 eV too low, and that of an oxide of Al and Ti 1.5 eV too high. So a change in the barrier for electrons between insulators was no better than predicting none.", "caveats": ["By our own rule, a cell is partly crystallised if its cations' strongest Bragg peak is over half a perfect crystal's. Glassy ones have 0.15 to 0.4 of it, and some lie between.", "The hybrid's gaps of these glasses can miss those of real films by about 2 eV either way. Silica's is 9.9 eV against a measured 8.9 (Afanas'ev and Stesmans, 2000), and MgO's barriers on GaN are 2.3 eV for holes and 0.1 for electrons, against a measured 1.2 and 2.8 (Supardan and colleagues, 2019)."], "quench_ps": 13.8, "partly_crystallised": false, "density_g_cm3": 4.508, "optical_permittivity_zz": 3.17, "gap_ev": {"r2scan": 2.879, "hse06": 4.017, "dielectric_dependent_pbe0": 5.42, "dielectric_dependent_pbe0_with_vibrations": 5.243}, "cations": {"Al": {"anions_around": 4.3, "median_bond_angstrom": 1.78}, "Ga": {"anions_around": 4.6, "median_bond_angstrom": 1.9}}, "largest_force_left_ev_angstrom": 0.024, "structure_from_learned_potential": {"lattice_angstrom": [[11.642, 0.0, 0.0], [0.0, 11.642, 0.0], [0.0, 0.0, 11.642]], "sites_fractional": [["Ga", 0.7462, 0.2274, 0.8195], ["O", 0.3956, 0.4602, 0.3893], ["O", 0.5896, 0.2546, 0.0806], ["O", 0.988, 0.078, 0.3451], ["Ga", 0.2257, 0.3904, 0.7451], ["Al", 0.9586, 0.5001, 0.366], ["O", 0.0387, 0.4716, 0.4925], ["Ga", 0.424, 0.7774, 0.2237], ["Ga", 0.3455, 0.8869, 0.6589], ["Ga", 0.0312, 0.0698, 0.5071], ["Ga", 0.0241, 0.8239, 0.9776], ["O", 0.1771, 0.5402, 0.7809], ["O", 0.1808, 0.0553, 0.4524], ["O", 0.3829, 0.8001, 0.072], ["O", 0.8876, 0.6519, 0.6807], ["Ga", 0.5658, 0.6081, 0.8775], ["Ga", 0.8513, 0.2234, 0.5603], ["O", 0.7201, 0.6146, 0.8372], ["Ga", 0.311, 0.1482, 0.7278], ["Ga", 0.2302, 0.9199, 0.3862], ["O", 0.4805, 0.0176, 0.0499], ["Ga", 0.9865, 0.0783, 0.974], ["O", 0.6044, 0.0637, 0.2542], ["O", 0.0265, 0.0353, 0.6767], ["O", 0.8157, 0.9258, 0.2988], ["O", 0.3202, 0.6118, 0.6025], ["O", 0.8819, 0.4967, 0.05], ["Ga", 0.3183, 0.6275, 0.7729], ["O", 0.5413, 0.4623, 0.9385], ["O", 0.1765, 0.2389, 0.7516], ["Ga", 0.2491, 0.1555, 0.3201], ["O", 0.0877, 0.8596, 0.3169], ["O", 0.3905, 0.2362, 0.6169], ["Ga", 0.3261, 0.7123, 0.468], ["O", 0.6026, 0.3064, 0.2967], ["O", 0.8159, 0.2439, 0.2438], ["O", 0.6783, 0.0978, 0.8785], ["O", 0.2198, 0.4113, 0.2225], ["O", 0.1457, 0.1845, 0.1982], ["Ga", 0.9809, 0.2043, 0.2445], ["Ga", 0.5729, 0.8124, 0.547], ["O", 0.3211, 0.7998, 0.331], ["O", 0.8893, 0.7324, 0.9603], ["Ga", 0.4463, 0.0676, 0.193], ["Ga", 0.8511, 0.5857, 0.9224], ["Ga", 0.5447, 0.8557, 0.0331], ["Ga", 0.5194, 0.0628, 0.8998], ["Al", 0.8034, 0.5418, 0.1723], ["Al", 0.7541, 0.7079, 0.7196], ["Ga", 0.0369, 0.6241, 0.7596], ["O", 0.9624, 0.5, 0.8475], ["O", 0.4373, 0.4473, 0.1277], ["O", 0.7772, 0.8555, 0.753], ["O", 0.5615, 0.8507, 0.2067], ["O", 0.3894, 0.2159, 0.2148], ["O", 0.816, 0.4845, 0.3126], ["Al", 0.8186, 0.79, 0.0872], ["O", 0.3443, 0.5863, 0.9384], ["O", 0.9998, 0.223, 0.9036], ["Ga", 0.8155, 0.9324, 0.4628], ["Al", 0.6613, 0.9252, 0.2892], ["O", 0.4914, 0.9156, 0.6251], ["O", 0.2349, 0.6185, 0.1512], ["O", 0.8899, 0.9913, 0.8781], ["O", 0.7169, 0.8889, 0.0381], ["Al", 0.4931, 0.3218, 0.1924], ["Al", 0.9516, 0.3766, 0.9573], ["O", 0.3731, 0.4056, 0.7982], ["Ga", 0.2097, 0.2971, 0.1085], ["Ga", 0.49, 0.3195, 0.7188], ["O", 0.1046, 0.9691, 0.9502], ["O", 0.5711, 0.6867, 0.0139], ["O", 0.0739, 0.3863, 0.0515], ["O", 0.6735, 0.4742, 0.1244], ["Ga", 0.6587, 0.3722, 0.9947], ["O", 0.0899, 0.6713, 0.6138], ["Ga", 0.5012, 0.583, 0.5955], ["O", 0.2453, 0.2734, 0.4206], ["Ga", 0.077, 0.7027, 0.3266], ["Ga", 0.1032, 0.3288, 0.4622], ["O", 0.9553, 0.8517, 0.1213], ["Ga", 0.1842, 0.8824, 0.8365], ["Ga", 0.7447, 0.3496, 0.3517], ["O", 0.298, 0.7868, 0.7778], ["O", 0.0158, 0.5777, 0.2389], ["Ga", 0.3374, 0.5164, 0.2564], ["O", 0.8652, 0.2232, 0.7176], ["Al", 0.3865, 0.4347, 0.9547], ["Al", 0.9545, 0.7082, 0.5564], ["O", 0.7998, 0.3232, 0.9418], ["Ga", 0.7298, 0.9429, 0.8848], ["O", 0.6526, 0.6911, 0.613], ["Ga", 0.1718, 0.5549, 0.5444], ["O", 0.0188, 0.2275, 0.556], ["O", 0.4637, 0.6274, 0.2425], ["O", 0.9476, 0.6593, 0.4166], ["O", 0.484, 0.6962, 0.4803], ["Ga", 0.5509, 0.5737, 0.1246], ["O", 0.261, 0.8455, 0.5313], ["O", 0.2223, 0.4067, 0.5854], ["Ga", 0.0231, 0.1846, 0.7428], ["O", 0.8537, 0.0703, 0.5244], ["O", 0.7686, 0.6832, 0.1737], ["O", 0.0034, 0.3407, 0.33], ["O", 0.63, 0.3218, 0.7838], ["Ga", 0.9673, 0.9597, 0.2382], ["O", 0.496, 0.4267, 0.5916], ["O", 0.2017, 0.6261, 0.4001], ["O", 0.265, 0.9981, 0.743], ["Al", 0.284, 0.6939, 0.0289], ["O", 0.6613, 0.8928, 0.4415], ["O", 0.4369, 0.1665, 0.8216], ["Ga", 0.6783, 0.1897, 0.1996], ["O", 0.916, 0.8552, 0.5592], ["O", 0.1642, 0.753, 0.9633], ["O", 0.48, 0.6292, 0.7512], ["O", 0.5624, 0.9069, 0.879], ["Ga", 0.1182, 0.5062, 0.1461], ["O", 0.3008, 0.3179, 0.9895], ["Ga", 0.9304, 0.9153, 0.731], ["Ga", 0.3639, 0.3595, 0.5052], ["O", 0.7634, 0.3307, 0.5006], ["O", 0.0374, 0.8059, 0.7955], ["O", 0.948, 0.0885, 0.1262], ["O", 0.3288, 0.0198, 0.2896]]}, "structure_after_r2scan": {"lattice_angstrom": [[11.706, -0.015, -0.099], [-0.015, 11.602, 0.123], [-0.099, 0.123, 11.553]], "sites_fractional": [["Ga", 0.7553, 0.2351, 0.8182], ["O", 0.4053, 0.4244, 0.3683], ["O", 0.6038, 0.2256, 0.0413], ["O", 0.9832, 0.0739, 0.3469], ["Ga", 0.228, 0.3874, 0.7541], ["Al", 0.9574, 0.4999, 0.3651], ["O", 0.0442, 0.4696, 0.4908], ["Ga", 0.4259, 0.7742, 0.2242], ["Ga", 0.351, 0.8856, 0.6628], ["Ga", 0.0305, 0.0655, 0.5091], ["Ga", 0.0213, 0.8302, 0.9742], ["O", 0.1772, 0.5385, 0.777], ["O", 0.1777, 0.0516, 0.4523], ["O", 0.3805, 0.8011, 0.0723], ["O", 0.8908, 0.6547, 0.6747], ["Ga", 0.5702, 0.6158, 0.8796], ["Ga", 0.8518, 0.224, 0.5558], ["O", 0.7226, 0.6161, 0.8368], ["Ga", 0.3182, 0.1475, 0.7392], ["Ga", 0.2316, 0.918, 0.3854], ["O", 0.4736, 0.0202, 0.0568], ["Ga", 0.9875, 0.0792, 0.9709], ["O", 0.6022, 0.0664, 0.2547], ["O", 0.0278, 0.0348, 0.6794], ["O", 0.8148, 0.9262, 0.2938], ["O", 0.3225, 0.6112, 0.6032], ["O", 0.8845, 0.4992, 0.053], ["Ga", 0.3207, 0.6241, 0.7753], ["O", 0.5353, 0.4723, 0.9444], ["O", 0.1812, 0.2352, 0.7527], ["Ga", 0.2468, 0.1527, 0.326], ["O", 0.0918, 0.856, 0.3165], ["O", 0.3978, 0.233, 0.6244], ["Ga", 0.3302, 0.7143, 0.472], ["O", 0.6013, 0.3071, 0.2815], ["O", 0.8091, 0.238, 0.2383], ["O", 0.6877, 0.0997, 0.8601], ["O", 0.2163, 0.4144, 0.2245], ["O", 0.1425, 0.1848, 0.2047], ["Ga", 0.9747, 0.2029, 0.2431], ["Ga", 0.5758, 0.8102, 0.5415], ["O", 0.3205, 0.7957, 0.3293], ["O", 0.8881, 0.7376, 0.9583], ["Ga", 0.4441, 0.0716, 0.1994], ["Ga", 0.8542, 0.5893, 0.9247], ["Ga", 0.5417, 0.8589, 0.0336], ["Ga", 0.5378, 0.0892, 0.9244], ["Al", 0.7965, 0.5392, 0.1685], ["Al", 0.7582, 0.7067, 0.7159], ["Ga", 0.0398, 0.6282, 0.7583], ["O", 0.9654, 0.5066, 0.8498], ["O", 0.4315, 0.4354, 0.1269], ["O", 0.776, 0.8555, 0.7472], ["O", 0.5622, 0.8467, 0.2078], ["O", 0.3821, 0.2172, 0.2245], ["O", 0.8155, 0.4821, 0.3105], ["Al", 0.8197, 0.7918, 0.0872], ["O", 0.3379, 0.5875, 0.9435], ["O", 0.0006, 0.2244, 0.899], ["Ga", 0.8164, 0.9368, 0.4577], ["Al", 0.6614, 0.9273, 0.2846], ["O", 0.4943, 0.9087, 0.6218], ["O", 0.2212, 0.6242, 0.1514], ["O", 0.8919, 0.9832, 0.8803], ["O", 0.7181, 0.8921, 0.0385], ["Al", 0.4587, 0.3441, 0.251], ["Al", 0.9503, 0.3781, 0.9567], ["O", 0.3753, 0.4126, 0.8027], ["Ga", 0.2068, 0.2963, 0.1122], ["Ga", 0.4902, 0.3217, 0.7313], ["O", 0.1058, 0.9728, 0.9448], ["O", 0.5678, 0.6892, 0.0172], ["O", 0.066, 0.3787, 0.0581], ["O", 0.6715, 0.4696, 0.1164], ["Ga", 0.6527, 0.3673, 0.9805], ["O", 0.0938, 0.6718, 0.6088], ["Ga", 0.509, 0.5844, 0.6015], ["O", 0.2449, 0.2704, 0.4275], ["Ga", 0.0837, 0.6982, 0.3181], ["Ga", 0.1031, 0.3258, 0.4603], ["O", 0.9579, 0.8509, 0.1213], ["Ga", 0.1857, 0.8819, 0.8361], ["Ga", 0.7449, 0.3437, 0.3427], ["O", 0.2964, 0.7835, 0.7775], ["O", 0.0171, 0.5745, 0.239], ["Ga", 0.3169, 0.5316, 0.2696], ["O", 0.8688, 0.2318, 0.7134], ["Al", 0.3828, 0.4359, 0.9649], ["Al", 0.9597, 0.7123, 0.5507], ["O", 0.8047, 0.3283, 0.9406], ["Ga", 0.7273, 0.9432, 0.88], ["O", 0.6539, 0.6856, 0.611], ["Ga", 0.1752, 0.5519, 0.5488], ["O", 0.0198, 0.2249, 0.556], ["O", 0.4531, 0.6191, 0.2375], ["O", 0.9556, 0.659, 0.413], ["O", 0.4865, 0.6916, 0.4766], ["Ga", 0.5399, 0.5598, 0.1166], ["O", 0.2657, 0.8456, 0.5321], ["O", 0.23, 0.4051, 0.59], ["Ga", 0.0263, 0.1861, 0.7394], ["O", 0.852, 0.0701, 0.5276], ["O", 0.7722, 0.6828, 0.1725], ["O", 0.9984, 0.337, 0.3311], ["O", 0.6311, 0.3311, 0.8017], ["Ga", 0.9674, 0.9585, 0.2367], ["O", 0.4955, 0.428, 0.5949], ["O", 0.2166, 0.6111, 0.3933], ["O", 0.2724, 0.9971, 0.7449], ["Al", 0.2799, 0.6971, 0.0296], ["O", 0.6634, 0.893, 0.4385], ["O", 0.4417, 0.1788, 0.8345], ["Ga", 0.6674, 0.1941, 0.1834], ["O", 0.9214, 0.8591, 0.553], ["O", 0.1614, 0.7585, 0.9619], ["O", 0.4814, 0.6351, 0.7529], ["O", 0.5614, 0.9234, 0.8846], ["Ga", 0.1106, 0.5039, 0.1417], ["O", 0.2816, 0.3268, 0.9834], ["Ga", 0.9292, 0.9153, 0.7296], ["Ga", 0.3651, 0.3531, 0.5133], ["O", 0.7587, 0.3263, 0.4951], ["O", 0.0384, 0.8052, 0.7901], ["O", 0.9509, 0.0886, 0.1237], ["O", 0.3292, 0.0185, 0.2959]]}, "run_times": ["r²SCAN and HSE06 on the channel's crystal in our DFT code (8 atoms): 8 s on 16 vCPUs (Intel Xeon).", "melt, quench and vibrations of the glass with PET-MAD, 6 runs (125 atoms): 2,249 to 2,821 s each on 4 vCPUs (AMD EPYC).", "r²SCAN relaxation of the glass in our DFT code, 6 runs (125 atoms): 115 to 425 s each on 16 vCPUs (AMD EPYC, Intel Xeon).", "levels of the glass in our DFT code, once with HSE06 and twice with dielectric-dependent PBE0, 6 runs (125 atoms): 427 to 849 s each on 16 vCPUs (AMD EPYC, Intel Xeon).", "melt and quench of the insulator on the channel with PET-MAD, 10 runs (295 atoms): 1,095 to 3,168 s each on 16 vCPUs (AMD EPYC, Intel Xeon).", "r²SCAN relaxation of the stack in our DFT code, 10 runs (391 atoms): 249 to 512 s each on 16 vCPUs (Intel Xeon)."]}